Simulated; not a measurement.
{"what": "The passage of one CH₄ molecule from the gas through monolayer h-BN with a triangular nine-atom hole (six B and three N) whose 9 rim atoms each carry one H.", "series": ["Gases through monolayer h-BN with a triangular nine-atom hole (six B and three N) whose 9 rim atoms each carry one H (the gas changes)", "CH₄ through openings in monolayer h-BN (the opening changes)"], "method": "Plane-wave PAW DFT in VASP 6.6.1, with Gaussian smearing of 0.01 eV, and a correction of the energy for the cell's dipole. Structures, and every value that names no other method, are from r²SCAN+rVV10 on Γ alone, at its own lattice constant. Structures, paths and vibrations are on quicker settings (450 eV, coarser grids and softer datasets), and the values under energies are single points at 500 eV. At each minimum and top the next lower total moment was tried too. So was the next higher, if the free guest and the empty sheet have that much, if moments were opposed, or if the gap for turning a spin was under 1.2 eV. Where a low-lying state had two or more unpaired electrons on separate atoms, one start with those opposed was tried as well. The values of HSE06+D3(BJ), rev-vdW-DF2, RPBE+D3(0) are single points at those structures, from r²SCAN+rVV10's lowest spin state and any of another total within 0.4 eV, and not their own minima or saddles. D3 is added by the library dftd3, with no three-body term. The periodic cell is neutral, with one guest, and the sheet free-standing, with no substrate or field. Spin is collinear, with no spin–orbit coupling. Energies are static, with no zero-point or thermal terms, except where they say so.", "search": "The learned potential PET-MAD-S 1.6 proposed the structures. It relaxed the gas from 36 random places and turns within the sheet, each at a fixed height and within 3.1 Å of the defect's middle, and from ten above it. From 1 of the lowest of those in which the gas and the sheet stayed whole, it pulled the gas out to both sides, which gave 1 whole way through. r²SCAN+rVV10 followed the lowest from end to end, by our own optimiser: each image was relaxed across the path, with a spring to its proposed place, and the saddles of any highest humps were then converged with no spring. A saddle's order was tested only in the gas's own vibrations. Minima were relaxed in r²SCAN+rVV10 with every atom free and the cell fixed. No way was tried on which the gas comes out in pieces or changes atoms with the sheet, and reactions weren't searched for, so a lower route or minimum may exist.", "lab_check": "This kind missed four of its five marks against measurements, in r²SCAN+rVV10, one of them only for want of two rates. The barriers out of bilayer silica's cage for Ar, Kr and Xe are 1% under, 11% over and 22% over those that we infer from release temperatures on Ru (Zhong et al., Adv. Funct. Mater. 29, 1806583), so their rise from Ar to Xe is 57% too steep. Ten wells on graphene are 19% deeper in all than values scaled from graphite's, and neon's twice as deep. Three wells' heights are within 4%. Of twelve measured limits on rates through perfect sheets, ten are met, and for two we have no rate. We found no measured barrier for a known vacancy, boundary or hole, so those are unchecked.", "known_errors": "The search can miss a lower path or minimum. Eight random cases were searched again, harder and from another seed: seven gave the same within 2 meV, and one a top 16% higher. In cells 1.8 times as large, three cases on graphene and h-BN had tops and wells within 7%. The other functionals are at the main one's lattice constant, so part of their spread is strain. In graphene and h-BN, RPBE gains about 0.8 eV for each Å by which the sheet's bonds lengthen in all, which can be most of a low barrier, and rev-vdW-DF2 a third of that. On the chalcogenides that turns the relaxations' noise into up to 0.01 eV, or all of helium's well. ", "definitions": "Energies count from the free, relaxed gas and the empty sheet, unless they say otherwise. The path runs from above the sheet to below it. A height is that of the gas's centre of mass over the sheet's middle plane, as that lies about the opening. A well is a minimum in which the gas is whole, and none of its atoms lies within 1.2 times their covalent radii's sum of one of the sheet's. A minimum that fails that test counts as bonded, but for a noble gas's. The energy that is simply called the well's is that of the lowest before the path's first hump, or where the faces are alike, of any deeper one after its last, whose mirror image would come first. One within the opening is any between the first and last humps, and can lie outside the sheet. The contacts are the shortest, and the tightest for the atoms' covalent radii, and needn't be whole shells. An element's widening is the mean move, away from the gas and within the sheet's plane, of its atom that is nearest to the gas and any up to 0.3 Å further.", "empty_sheet": {"cell": "B42N45H9", "lattice_constant_A": 2.498, "faces_are_alike": true, "widest_straight_channel_radius_to_the_nuclei_A": 2.01, "buckling_A": 2.07, "cell_moment_muB": 0, "gap_between_the_cells_levels_at_Γ_eV": {"r²SCAN+rVV10": 4.73, "HSE06+D3(BJ)": 5.16}, "about": "This is the lowest form that was found from starts near the plain cut. One whose atoms have hopped to other sites could be lower.", "largest_move_as_the_opening_relaxed_A": 2.0}, "free_gas": {"bonds_A": ["C–H 1.090", "C–H 1.090", "C–H 1.090", "C–H 1.090"], "moment_muB": 0}, "energies": {"top_over_the_free_gas_eV": {"r²SCAN+rVV10": 0.026, "HSE06+D3(BJ)": 0.069, "rev-vdW-DF2": 0.074, "RPBE+D3(0)": 0.003}, "well_over_the_free_gas_eV": {"r²SCAN+rVV10": -0.183, "HSE06+D3(BJ)": -0.182, "rev-vdW-DF2": -0.168, "RPBE+D3(0)": -0.216}, "top_over_the_well_eV": {"r²SCAN+rVV10": 0.209, "HSE06+D3(BJ)": 0.251, "rev-vdW-DF2": 0.242, "RPBE+D3(0)": 0.219}}, "agreement": {"top_over_the_free_gas": "The 4 functionals span 0.071 eV (273% of r²SCAN+rVV10's value), and agree on the sign.", "well_over_the_free_gas": "The 4 functionals span 0.048 eV (26% of r²SCAN+rVV10's value), and agree on the sign."}, "the_gas's_vibrations_per_cm": {"about": "Harmonic, with the sheet held still, and negative where imaginary. Those under about 100 are within the noise.", "free": [1318, 1319, 1320, 1554, 1557, 3023, 3142, 3143, 3145], "at_the_top": [59, 78, 155, 185, 441, 1293, 1329, 1338, 1534, 1571, 3030, 3137, 3137, 3150], "along_the_path": -143}, "what_zero_point_energy_would_add_to_the_top_eV": 0.057, "rates": {"about": "Passages a second through one opening, from the gas at 1 bar, by harmonic transition-state theory with no tunnelling: the prefactor times exp(−top/kT). The prefactor has the ideal gas's free energy, and its vibrations and zero-point energy, free and at the top, with the sheet held still and soft or imaginary modes taken as at least 50 cm⁻¹. It counts one saddle, however many alike there are, and assumes that the opening is empty, so it's rough, by a factor of ten or more. A method whose rate would exceed that at which the gas arrives at the channel is left out.", "at_25_C": {"the_gas's_entropy_J_per_mol_K": 186, "log10_of_arrivals_per_s": 8.7, "log10_of_the_prefactor_per_s": 5.5, "log10_of_the_rate_per_s": {"r²SCAN+rVV10": 5.1, "HSE06+D3(BJ)": 4.4, "rev-vdW-DF2": 4.3, "RPBE+D3(0)": 5.5}, "spread_in_decades": 1.2}, "at_400_C": {"the_gas's_entropy_J_per_mol_K": 222, "log10_of_arrivals_per_s": 8.5, "log10_of_the_prefactor_per_s": 6.3, "log10_of_the_rate_per_s": {"r²SCAN+rVV10": 6.1, "HSE06+D3(BJ)": 5.8, "rev-vdW-DF2": 5.8, "RPBE+D3(0)": 6.3}, "spread_in_decades": 0.5}}, "well_before_the_top": {"height_A": 1.61, "from_the_axis_A": 0.81, "own_bonds_A": ["C–H 1.091", "C–H 1.091", "C–H 1.091", "C–H 1.092"], "closest_contacts_A": ["C to H 2.66", "H to H 2.28", "C to H 2.82", "H to H 2.43", "H to H 2.44", "H to H 2.52"], "bader_charge_e": 0.0, "largest_move_of_a_sheet_atom_A": 0.05, "cell_moment_muB": 0, "gap_between_the_cells_levels_at_Γ_eV": {"r²SCAN+rVV10": 4.84, "HSE06+D3(BJ)": 5.34}}, "top_of_the_path": {"height_A": -0.01, "from_the_axis_A": 0.36, "own_bonds_A": ["C–H 1.090", "C–H 1.090", "C–H 1.090", "C–H 1.090"], "closest_contacts_A": ["C to H 2.32", "H to H 1.91", "H to H 1.92", "H to H 2.04", "H to H 2.04", "C to H 2.52"], "bader_charge_e": 0.01, "widening_A": {"H": 0.07}, "largest_move_of_a_sheet_atom_A": 0.28, "cell_moment_muB": 0, "gap_between_the_cells_levels_at_Γ_eV": {"r²SCAN+rVV10": 4.95, "HSE06+D3(BJ)": 5.43}, "energy_of_deforming_the_sheet_alone_eV": 0.06}, "path": {"about": "In r²SCAN+rVV10 on the quicker settings, with the smearing's entropy. Here energies count from the first image, in which the gas is already near the sheet, at about -0.03 eV from the free gas. The images include the saddles that were climbed. The others are only roughly relaxed, on springs, and can lie a few per cent over those. Of two humps that mirror each other only one was climbed.", "images_height_A": [4.49, 3.96, 3.42, 2.89, 2.37, 2.02, 1.68, 1.2, 0.73, 0.28, -0.01, -0.55, -1.0, -1.45, -1.94, -2.37, -2.89, -3.42, -3.96, -4.49], "images_eV": [0.0, -0.02, -0.05, -0.09, -0.13, -0.14, -0.15, -0.13, -0.06, 0.03, 0.06, -0.03, -0.11, -0.15, -0.14, -0.13, -0.09, -0.05, -0.02, 0.0], "saddles": [{"height_A": -0.01, "eV": 0.06}]}, "structures": {"about": "Cartesian positions in Å, from r²SCAN+rVV10, of the guest and then of 30 of the sheet's atoms about its way.", "cell": [[14.99, 8.654, 0.0], [-14.99, 8.654, 0.0], [0.0, 0.0, 14.0]], "empty": ["B 3.84 -0.76 -0.88", "N 5.05 -1.46 -0.52", "N 3.90 0.67 -1.01", "N -2.50 2.95 -0.01", "B -1.25 3.63 0.02", "N 0.00 2.94 0.02", "B 1.25 3.63 0.01", "N 2.50 2.95 0.03", "N -3.78 -3.62 0.42", "B -1.25 -5.03 0.27", "B -2.56 -2.91 0.72", "N -1.32 -3.64 0.64", "B 1.25 -5.03 -0.27", "N 1.32 -3.64 -0.65", "B 2.55 -2.91 -0.72", "N 3.78 -3.62 -0.43", "N 2.63 -1.51 -1.04", "N -5.05 -1.46 0.51", "B -3.84 -0.76 0.88", "N -2.63 -1.51 1.04", "N -3.91 0.66 1.02", "H -0.46 -3.17 0.88", "H -1.78 -1.03 1.28", "H -3.10 1.16 1.38", "H -2.51 1.96 -0.18", "H 0.00 1.93 0.02", "H 2.51 1.96 0.20", "H 3.10 1.16 -1.37", "H 1.78 -1.02 -1.28", "H 0.46 -3.17 -0.88"], "well_before_the_top": ["C 0.75 -0.30 1.61", "H 1.78 0.04 1.50", "H 0.18 0.43 2.19", "H 0.75 -1.26 2.12", "H 0.31 -0.41 0.62", "B 3.85 -0.77 -0.90", "N 5.05 -1.47 -0.53", "N 3.90 0.66 -1.02", "N -2.50 2.95 0.01", "B -1.25 3.63 0.03", "N 0.00 2.94 0.02", "B 1.25 3.63 0.01", "N 2.50 2.95 0.02", "N -3.79 -3.62 0.43", "B -1.25 -5.03 0.26", "B -2.56 -2.91 0.72", "N -1.32 -3.64 0.63", "B 1.25 -5.03 -0.29", "N 1.33 -3.64 -0.67", "B 2.56 -2.92 -0.75", "N 3.79 -3.62 -0.45", "N 2.64 -1.52 -1.09", "N -5.05 -1.47 0.52", "B -3.84 -0.76 0.89", "N -2.63 -1.52 1.05", "N -3.91 0.66 1.03", "H -0.46 -3.16 0.85", "H -1.78 -1.03 1.29", "H -3.11 1.15 1.39", "H -2.50 1.96 -0.15", "H 0.00 1.93 0.04", "H 2.50 1.96 0.18", "H 3.10 1.16 -1.38", "H 1.79 -1.03 -1.33", "H 0.46 -3.17 -0.90"], "top_of_the_path": ["C 0.00 -0.36 -0.01", "H 0.64 0.27 -0.62", "H -0.67 0.27 0.59", "H 0.62 -0.97 0.65", "H -0.61 -0.99 -0.65", "B 3.87 -0.78 -1.01", "N 5.07 -1.47 -0.58", "N 3.92 0.65 -1.12", "N -2.49 2.96 0.09", "B -1.25 3.65 0.06", "N 0.00 2.97 0.00", "B 1.25 3.65 -0.06", "N 2.49 2.96 -0.09", "N -3.80 -3.62 0.47", "B -1.26 -5.02 0.28", "B -2.58 -2.93 0.82", "N -1.34 -3.64 0.69", "B 1.26 -5.02 -0.28", "N 1.34 -3.64 -0.69", "B 2.58 -2.93 -0.82", "N 3.80 -3.62 -0.46", "N 2.69 -1.56 -1.24", "N -5.07 -1.47 0.58", "B -3.87 -0.78 1.01", "N -2.69 -1.56 1.24", "N -3.92 0.65 1.13", "H -0.48 -3.16 0.92", "H -1.85 -1.09 1.55", "H -3.13 1.14 1.51", "H -2.50 1.96 -0.06", "H 0.00 1.96 0.01", "H 2.50 1.96 0.06", "H 3.13 1.14 -1.50", "H 1.85 -1.09 -1.54", "H 0.48 -3.16 -0.92"]}, "run_times": ["r²SCAN+rVV10 relaxations of the perfect sheet's unit in VASP, at eight lattice constants (2 atoms): 412 s on 8 vCPUs (AMD EPYC).", "starting structures, relaxed by the learned potential PET-MAD-S 1.6, 2 runs (96 atoms): 79 to 372 s each on 4 vCPUs (AMD EPYC, Intel Xeon).", "r²SCAN+rVV10 relaxation in VASP, with any trials of other spin states, 9 runs (96 to 101 atoms): 522 to 5,941 s each on 16 vCPUs (AMD EPYC, Intel Xeon).", "r²SCAN+rVV10 relaxation in VASP, with any trials of other spin states (5 atoms): 128 s on 8 vCPUs (AMD EPYC).", "a search for resting places and paths, by the learned potential PET-MAD-S 1.6 (101 atoms): 668 s on 8 vCPUs (Intel Xeon).", "r²SCAN+rVV10 relaxation of one image across its path, in VASP, 22 runs (101 atoms): 221 to 408 s each on 16 vCPUs (AMD EPYC, Intel Xeon).", "r²SCAN+rVV10 search for a saddle in VASP, with the guest's vibrations and any trials of other spin states there (101 atoms): 2,646 s on 16 vCPUs (Intel Xeon).", "single points in VASP, with any trials of other spin states, by r²SCAN+rVV10, rev-vdW-DF2, RPBE+D3(0), 3 runs (96 to 101 atoms): 693 to 1,196 s each on 16 vCPUs (AMD EPYC, Intel Xeon).", "single points in VASP, with any trials of other spin states, by r²SCAN+rVV10, HSE06+D3(BJ), 3 runs (96 to 101 atoms): 479 to 718 s each on 32 vCPUs (AMD EPYC).", "single points in VASP, with any trials of other spin states, by r²SCAN+rVV10 (96 atoms): 388 s on 16 vCPUs (AMD EPYC).", "the guest's vibrations by finite differences, in r²SCAN+rVV10, in VASP (5 atoms): 1,529 s on 8 vCPUs (AMD EPYC).", "single points in VASP, with any trials of other spin states, by r²SCAN+rVV10, rev-vdW-DF2, RPBE+D3(0) (5 atoms): 307 s on 8 vCPUs (AMD EPYC).", "single points in VASP, with any trials of other spin states, by r²SCAN+rVV10, HSE06+D3(BJ) (5 atoms): 232 s on 8 vCPUs (AMD EPYC).", "single points in VASP, with any trials of other spin states, by r²SCAN+rVV10 (5 atoms): 59 s on 8 vCPUs (Intel Xeon)."]}